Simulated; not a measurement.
{"property": "capture of carriers at a defect's level", "host": "α-Al₂O₃", "formula": "Al2O3", "space_group": "R-3c", "defect": "Ge on a site of Al next to Ge on a site of Al", "symbol": "Ge_Al–Ge_Al", "level": "(+2/+1)", "method": "Every value is calculated by DFT, and not measured, in our plane-wave PAW DFT code. Each is under its method's name: the screened hybrid HSE06; DD-r²SCAN, which is r²SCAN with a share of 1/ε∞ = 0.322 of unscreened exact exchange; the middle-range hybrid HISS; or plain r²SCAN, whose gap is too narrow. The cell has 190 sites, on r²SCAN's lattice, with one mean-value k-point and smooth cutoffs centred on 510 eV (HSE06 and HISS) and 540 eV (DD-r²SCAN and r²SCAN). Each charge's start came from a search of many sites, shapes and spins in r²SCAN and HSE06, on an earlier build. HSE06 relaxed those starts. To find two states that a downhill path joins, one charge's structure is then given the other charge and relaxed. Each method relaxed both states at those spins, and followed each along the line through the minima, with closed shells kept unpolarised. Lower electronic states were searched for at both minima's structures, and not at the other points. The points take a looser SCF tolerance than the default, which moved a test's energy by under 0.2 meV. Where the carrier leaves its orbital on the defect, the difference of the two curves is extended as a straight line. Levels have Kumagai and Oba's correction (Phys. Rev. B 89, 195205), and count from that method's own band edges. The ions beyond the cell are added, as a second vibration that a point charge displaces, to the relaxation energies, Huang–Rhys factors, light, barriers and cross-sections. Cross-sections follow Alkauskas, Yan and Van de Walle (Phys. Rev. B 90, 075202), on each method's anharmonic curves. All take HSE06's electron–phonon coupling with the bands within 26 meV of the edge, uncorrected for the cell's charge, and a point charge's Sommerfeld factor at HSE06's harmonic mean mass. That analysis is by our own code. There is no spin–orbit coupling, dispersion term, vibrational entropy or narrowing of the gap by vibrations.", "lab_check": {"result": "This kind missed most of the marks that were set before it was compared with measurements. Only its levels passed. The figures are HSE06's, mostly for Si, Ge and GaN, and no gate oxide or silicon nitride was checked.", "levels": "Passed in HSE06 and DD-r²SCAN, and missed in the other two. 55 of 57 were found, and missed by 0.13 eV on average (10% of the gap), and by up to 0.67. DD-r²SCAN's missed by 0.13, HISS's by 0.18 and r²SCAN's by 0.28. Differences within a host missed by 0.14 eV, which is 90% of their mean size, though those over 0.2 eV had the right sign in 93% of pairs. The only three in oxides (Ga₂O₃ and ZnO) were all about 0.4 eV too shallow (34 to 71% of their depth). HSE06's gaps of GaN and AlN are 8% too narrow, and the other hybrids' 5 to 16% too wide. Oxides' gaps may be further off.", "relaxation_energies": "Missed. 20 were too large by 0.17 eV on average (53% of the measured mean), as an offset and not a factor, and the other hybrids' were larger still. In GaN about 0.07 eV of that comes from how the measured ones are defined. Changes within a host were good to 28%, and those over 0.1 eV had the right sign in 96% of pairs. Ten phonon energies were 37% too low, largely as they leave out the ions beyond the cell.", "light": "Missed. All 16 energies were too low, by 0.45 eV on average (17%; DD-r²SCAN's missed by 12% and HISS's by 11%) and by up to 1.3 in ZnO, though changes over 0.2 eV within a host all had the right sign. Ten widths in GaN were within 11% on average, but their order was unreliable.", "cross_sections": "Missed badly. 30 of 44 got a value. The 16 that release under three times their relaxation energy were off by a median factor of 10, and by up to 10⁵. The other 14 were off by a median factor of about 6,000, and by up to 10¹⁰ or more, nearly all too low, as were all 7 at attractive centres.", "barriers": "Missed. The cross-sections' own had a value for only 11, which missed by 0.02 eV on average, or as much as their size. Of the 16 classical barriers on the curves, 8 were under 0.1 eV, and the rest were 0.12 to 2.3 eV. So a high barrier or a small cross-section here doesn't show that the real capture is slow."}, "known_error": "A random sample, of 69 levels of 25 defects, was repeated in HSE06 in a cell about twice as large, at one k-point. In gaps over 2 eV the levels moved by 0.3% of the gap on average, the relaxation energies by 1.5% of their mean and the barriers by 5% of theirs. In narrower gaps those were 1.3%, 7% and 27%, the last mostly in a few cases. Cross-sections typically moved under twofold, but at worst by over 10⁵ (in Ge). By the later, fuller set of those repeats, about one in nine distances between the minima, and one in seven Huang–Rhys factors, moved by 10% or more. Searching 26 crossings in all coordinates changed their barriers by about 20% of their mean, and lowered 5 by over 0.1 eV. In a small cell, VASP's HSE06 repeated 172 sums of the two relaxation energies to 0.3% of their mean in the wider gaps, and to 0.5% in the narrower. In one more it ended in another electronic state, and was 55% higher. A barrier that rests on an extended curve is rough. Searching 61 defects again, with three times the random moves, found a lower state at 7 of their 183 stable charges (4%).", "definitions": "Q is the mass-weighted distance along the straight line from the higher charge's minimum (x = 0) to the lower's (x = 1). A charge's relaxation energy is its energy at the other's structure above its own minimum. Its phonon energy is from the cell's curvature along Q about that minimum, and its Huang–Rhys factor counts the phonons in its relaxation. A barrier on the curves is the least classical energy at which the two states meet, with the carrier at its band's edge. Tunnelling or a crossing off the line can make a real activation energy far lower, and a repulsive centre's field adds to it. Marcus's is (released − λ)²/4λ, for the mean relaxation energy λ, where the two are within twofold. A capture is inverted if it releases more than the final charge's relaxation energy. Light's energies are vertical ones, between the level and that band's edge. They're given where they lie in the gap and both charges keep the carrier on the defect, and don't show that it glows. A width is at half height, for a Gaussian. It takes one vibration along the line for all those in the cell, and so is narrower than they would give wherever soft and stiff ones both take part. A cross-section is for direct capture by many phonons alone, into one final structure, and is the coefficient over √(3kT/m), with the density-of-states mass. It leaves out capture through excited or hydrogen-like states, other vibrations, Auger capture and light, so a real one can be far larger. The carrier is taken to be in its band, though many oxides trap holes by themselves. A host's atom between the sites, with an empty site beside it, has sometimes just swung aside by about 1 Å, with its bonds whole. A small v is a vacancy.", "notes_with_values_in_HSE06_unless_they_name_another_method": ["Some of these results are doubtful; see the notes after them."], "band_gap_eV": {"HSE06": 8.11, "DD-r²SCAN": 10.15, "HISS": 9.45, "r²SCAN": 7.15}, "level_above_valence_band_eV": {"HSE06": 5.31, "DD-r²SCAN": 6.51, "HISS": 6.1, "r²SCAN": 4.45}, "distance_between_the_minima_u½Å": {"HSE06": 2.35, "DD-r²SCAN": 2.79, "HISS": 2.62, "r²SCAN": 2.39}, "longest_move_of_an_atom_Å": {"HSE06": 0.18, "DD-r²SCAN": 0.23, "HISS": 0.21, "r²SCAN": 0.19}, "part_of_each_relaxation_energy_from_ions_beyond_the_cell_eV": 0.39, "states": [{"charge": 2, "net_spin_μB": 0, "structure_in_HSE06": "Those two atoms are 2.74 Å apart.", "relaxation_energy_eV": {"HSE06": 2.05, "DD-r²SCAN": 2.3, "HISS": 2.26, "r²SCAN": 1.98}, "phonon_energy_meV": {"HSE06": 55, "DD-r²SCAN": 52, "HISS": 54, "r²SCAN": 54}, "Huang_Rhys_factor": {"HSE06": 34.0, "DD-r²SCAN": 40.0, "HISS": 38.0, "r²SCAN": 33.0}}, {"charge": 1, "net_spin_μB": 1, "structure_in_HSE06": "One Ge lies on a 6-fold site of Al, with 6 O at 1.89 to 2.25 Å. One Ge lies on a 6-fold site of Al, with 6 O at 1.87 to 1.93 Å. Those two atoms are 2.84 Å apart.", "relaxation_energy_eV": {"HSE06": 1.96, "DD-r²SCAN": 2.32, "HISS": 2.36, "r²SCAN": 1.82}, "phonon_energy_meV": {"HSE06": 49, "DD-r²SCAN": 45, "HISS": 47, "r²SCAN": 48}, "Huang_Rhys_factor": {"HSE06": 35.0, "DD-r²SCAN": 47.0, "HISS": 46.0, "r²SCAN": 33.0}}], "electron_capture": {"reaction": "Ge_Al–Ge_Al(+2) + e⁻ → Ge_Al–Ge_Al(+1)", "centre": "attractive", "energy_released_eV": {"HSE06": 2.81, "DD-r²SCAN": 3.64, "HISS": 3.35, "r²SCAN": 2.7}, "barrier_rests_on_an_extended_curve_in": "HSE06, DD-r²SCAN, HISS and r²SCAN", "barrier_on_the_curves_eV": {"HSE06": 0.07, "r²SCAN": 0.07}, "Marcus's_barrier_eV": {"HSE06": 0.08, "DD-r²SCAN": 0.19, "HISS": 0.12, "r²SCAN": 0.08}, "emitted_light_eV": {"HSE06": 0.85, "DD-r²SCAN": 1.32, "HISS": 0.98, "r²SCAN": 0.89}, "its_width_at_0_K_eV": {"HISS": 0.78}, "absorbed_light_that_frees_the_carrier_eV": {"HSE06": 4.85, "DD-r²SCAN": 5.94, "HISS": 5.6, "r²SCAN": 4.69}, "doubts_on_the_cross_section": "A value over 1.1e-13 cm² passes what s-wave scattering allows at 300 K, so it only shows that the capture is very fast.", "direct_multiphonon_cross_section_at_300_K_cm²": {"HSE06": 3.1e-13, "DD-r²SCAN": 2.6e-14, "HISS": 7e-14, "r²SCAN": 2.9e-13}, "its_range_among_the_hybrids_in_decades": 1.1, "in_HSE06": {"coupling_eV_per_u½Å": 0.12, "coupling_taken_at": "Ge_Al–Ge_Al(+1)", "Sommerfeld_factor_at_300_K": 20.0, "coefficient_at_300_K_cm³_per_s": 5.9e-06, "cross_section_cm²": {"150 K": 5.3e-13, "450 K": 2.5e-13}, "its_activation_energy_near_300_K_eV": -0.02}}, "hole_capture": {"reaction": "Ge_Al–Ge_Al(+1) + h⁺ → Ge_Al–Ge_Al(+2)", "centre": "repulsive", "energy_released_eV": {"HSE06": 5.31, "DD-r²SCAN": 6.51, "HISS": 6.1, "r²SCAN": 4.45}, "barrier_on_the_curves_eV": {"DD-r²SCAN": "over 2.5"}, "Marcus's_barrier_eV": {"HSE06": 1.36, "DD-r²SCAN": 1.91, "HISS": 1.55, "r²SCAN": 0.85}, "emitted_light_eV": {"HSE06": 3.26, "DD-r²SCAN": 4.21, "HISS": 3.84, "r²SCAN": 2.46}, "its_width_at_0_K_eV": {"HSE06": 0.79, "DD-r²SCAN": 0.78, "HISS": 0.8, "r²SCAN": 0.77}, "absorbed_light_that_frees_the_carrier_eV": {"HSE06": 7.26, "DD-r²SCAN": 8.83, "HISS": 8.46, "r²SCAN": 6.26}, "direct_multiphonon_cross_section_at_300_K_cm²": {"HSE06": "under 1e-24", "DD-r²SCAN": "under 1e-24", "HISS": "under 1e-24", "r²SCAN": "under 1e-24"}, "in_HSE06": {"coupling_eV_per_u½Å": 0.0092, "coupling_taken_at": "Ge_Al–Ge_Al(+1)", "Sommerfeld_factor_at_300_K": 0.0013}}, "agreement_between_methods": {"the_level_lies": {"in the gap's upper half": "HSE06, DD-r²SCAN, HISS and r²SCAN"}, "the_lower_barrier_on_the_curves_is": {"the electron's": "HSE06, DD-r²SCAN, HISS and r²SCAN"}, "the_electron's_capture_is": {"inverted": "HSE06, DD-r²SCAN, HISS and r²SCAN"}, "the_hole's_capture_is": {"inverted": "HSE06, DD-r²SCAN, HISS and r²SCAN"}, "range_of_λ_among_the_hybrids_as_percent_of_its_mean": 14}, "atoms_in_HSE06": {"orbital_that_takes_the_carrier": "By Löwdin's projections at x = 0.5 and one k-point, which can make like atoms differ, it has 46% on Ge1 (mostly s), 8% on O4 (mostly p), 8% on O5 (mostly p), 8% on O6 (mostly p), 6% on O8 (mostly p) and 6% on O7 (mostly p), and 1% on the half of the atoms that is furthest from the defect.", "bonds_and_near_distances_that_change_most_Å_from_+2_to_+1": ["O9–Ge1 1.989 → 2.250", "O8–Ge1 1.989 → 2.250", "O7–Ge1 1.989 → 2.250", "O4–Al3 2.034 → 1.929", "O5–Al2 2.034 → 1.929", "O6–Al1 2.034 → 1.929"], "columns": "atom | place at x = 0, in Å from the defect's middle | move to x = 1, in Å | moments at x = 0 and 1, in μB | Bader charges likewise", "nearest_atoms": ["Ge1 | 0.00 0.00 1.37 | 0.00 0.00 0.18 | 0.00 0.37 | 2.58 1.95", "Ge2 | 0.00 0.00 -1.37 | 0.00 0.00 0.09 | 0.00 0.01 | 2.59 2.60", "O1 | -0.90 1.38 -2.15 | -0.01 -0.01 -0.02 | 0.00 0.00 | -1.56 -1.58", "O2 | -0.74 -1.47 -2.15 | 0.01 0.00 -0.02 | 0.00 0.00 | -1.56 -1.58", "O3 | 1.64 0.09 -2.15 | 0.00 0.01 -0.02 | 0.00 0.00 | -1.56 -1.58", "O4 | -0.74 1.47 2.15 | -0.05 0.12 0.06 | 0.00 0.11 | -1.56 -1.58", "O5 | 1.64 -0.09 2.15 | 0.13 -0.02 0.06 | 0.00 0.11 | -1.56 -1.58", "O6 | -0.90 -1.38 2.15 | -0.08 -0.10 0.06 | 0.00 0.11 | -1.56 -1.58", "O7 | 0.72 -1.25 0.00 | 0.06 -0.06 -0.10 | 0.00 0.07 | -1.52 -1.54", "O8 | -1.44 0.00 0.00 | -0.08 -0.02 -0.10 | 0.00 0.07 | -1.52 -1.54", "O9 | 0.72 1.25 0.00 | 0.03 0.08 -0.10 | 0.00 0.07 | -1.52 -1.54", "Al1 | -2.40 -1.38 3.52 | 0.00 -0.02 -0.01 | 0.00 0.00 | 2.59 2.59", "Al2 | 2.39 -1.39 3.52 | 0.02 0.01 -0.01 | 0.00 0.00 | 2.59 2.59", "Al3 | 0.01 2.77 3.52 | -0.02 0.01 -0.01 | 0.00 0.00 | 2.59 2.59"]}, "curves_in_HSE06": {"columns": "x | Q in u½Å | the cell's energy in eV above its own minimum, of Ge_Al–Ge_Al(+2) | of Ge_Al–Ge_Al(+1). Brackets mark a point that the curve leaves out, as one charge's electrons are changing their state there or before it, and a dash one that wasn't obtained.", "points": ["-1.01 | -2.38 | 2.629 | –", "-0.77 | -1.81 | 1.424 | –", "-0.52 | -1.23 | 0.623 | (2.354)", "-0.27 | -0.65 | 0.161 | (1.868)", "0.00 | 0.00 | 0.000 | (1.563)", "0.25 | 0.59 | 0.119 | 0.962", "0.50 | 1.18 | 0.454 | 0.423", "0.75 | 1.76 | 0.973 | 0.104", "1.00 | 2.35 | 1.652 | 0.000", "1.29 | 3.03 | 2.609 | 0.132", "1.62 | 3.81 | 3.902 | 0.587", "1.97 | 4.63 | 5.450 | 1.386", "2.35 | 5.52 | 7.303 | 2.585"]}, "host_crystal": {"primitive_cell_Å": ["-4.7596 0.0000 0.0000", "2.3798 -4.1219 0.0000", "-2.3798 1.3740 4.3321"], "supercell_matrix": [[-2, -3, -1], [0, 2, -1], [3, 0, -1]], "nearest_image_Å": 12.7, "means_over_directions_in_r²SCAN": {"optical_permittivity": 3.1, "static_permittivity": 10.1, "mean_longitudinal_optical_phonon_meV": 108}, "masses_of_one_band_and_valley_in_HSE06": {"electron": {"density_of_states": 0.38, "harmonic_mean": 0.38}, "hole": {"density_of_states": 2.1, "harmonic_mean": 0.9}}}, "notes_on_the_results": {"notes_with_values_in_HSE06_unless_they_name_another_method": ["This Ge_Al–Ge_Al(+2) lies 0.12 eV above the lowest that was found at that charge, and so is metastable. The level between the two charges' lowest states is at 5.42 eV from the valence band's edge.", "Ge_Al–Ge_Al(+1) is never the lowest charge (a negative U), by at least 0.35 eV: +2 and 0 are equal at 5.07 eV from the valence band's edge.", "In the search for starts this pair at +2 lay above its separated parts at every Fermi level, so there it isn't bound, and would last only while they can't move.", "In HSE06, DD-r²SCAN and r²SCAN the carrier changes its orbital on the defect between the minima. The curves keep to one orbital, so barriers beyond that change are less sure."]}, "run_times": ["HSE06 relaxation and search for lower electronic states in our DFT code, 4 runs (190 atoms): 18 to 34 s each on one H100.", "HSE06 in our DFT code: both charges' relaxations, the points of both curves, and the searches for lower electronic states (190 atoms): 148 s on one H100.", "HSE06 relaxation of the perfect supercell, and band edges in the primitive cell, in our DFT code (190 atoms): 22 s on one H200.", "HSE06 electron–phonon couplings with the band edges in our DFT code (190 atoms): 112 s on one H100.", "DD-r²SCAN in our DFT code: both charges' relaxations, the points of both curves, and the searches for lower electronic states (190 atoms): 180 s on one H100.", "DD-r²SCAN relaxation of the perfect supercell, and band edges in the primitive cell, in our DFT code (190 atoms): 14 s on one H200.", "HISS in our DFT code: both charges' relaxations, the points of both curves, and the searches for lower electronic states (190 atoms): 219 s on one H100.", "HISS relaxation of the perfect supercell, and band edges in the primitive cell, in our DFT code (190 atoms): 28 s on one H200.", "r²SCAN in our DFT code: both charges' relaxations, the points of both curves, and the searches for lower electronic states (190 atoms): 619 s on 32 vCPUs (Intel Xeon 6975P-C).", "r²SCAN relaxation of the perfect supercell, and band edges in the primitive cell, in our DFT code (190 atoms): 12 s on 32 vCPUs (AMD EPYC)."]}